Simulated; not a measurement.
{"formula": "C8H8O5", "space_group": "P-1", "property": "Bader charges", "method": {"name": "r²SCAN+rVV10, with Bader's analysis of the density", "program": "our DFT code", "known_error": "In our tests on over 100 crystals, our DFT code's and VASP's mean charges of an element differed by 0.01 e in the median, and by about 0.3 e at most, in perchlorates, where our DFT code's match a calculation with all the electrons."}, "notes": ["Sites are numbered by element in the order of the structure's list, and are given only where an element's atoms differ by 0.05 e or more.", "A Bader charge is not an oxidation state: in a salt it's usually smaller, and in an alloy it also counts how the atoms share the space.", "Our own script averages the atoms' charges, and gives any maximum of the density on a bond between two like atoms of a non-metal or metalloid to those atoms.", "The remaining notes are on the crystal's structure and ground state.", "In a crystal of molecules, the gap in r²SCAN+rVV10 was typically 35 to 45% narrower than by G₀W₀ in our tests."], "values": {"mean_charges_e": {"C": 0.59, "H": 0.16, "O": -1.2}, "charges_of_unlike_sites_e": {"C1": 0.46, "C2": 0.48, "C3": 0.01, "C4": 1.7, "C5": 0.02, "C6": 1.65, "C7": 0.41, "C8": 0.0, "H1": 0.19, "H2": 0.2, "H3": 0.04, "H4": 0.65, "H5": 0.05, "H6": 0.08, "H7": 0.04, "H8": 0.02, "O1": -1.15, "O2": -1.24, "O3": -1.22, "O4": -1.15, "O5": -1.23}, "mean_basin_volumes_Å3": {"C": 8.4, "H": 5.5, "O": 16.0}}, "structure": {"cell": {"a": 6.804, "b": 7.38, "c": 8.944, "alpha": 110.98, "beta": 92.89, "gamma": 110.36}, "sites": [["C", "2i", 0.0691, 0.384, 0.1533], ["C", "2i", 0.1413, 0.7046, 0.3306], ["C", "2i", 0.1541, 0.3933, 0.2985], ["C", "2i", 0.1751, 0.209, 0.3147], ["C", "2i", 0.2021, 0.6053, 0.4154], ["C", "2i", 0.2939, 0.7038, 0.5895], ["C", "2i", 0.4058, 0.0165, 0.8301], ["C", "2i", 0.4167, 0.2372, 0.8781], ["H", "2i", 0.0104, 0.2593, 0.0324], ["H", "2i", 0.1474, 0.8623, 0.3643], ["H", "2i", 0.2576, 0.2366, 0.8548], ["H", "2i", 0.2852, 0.3749, 0.5473], ["H", "2i", 0.3005, 0.9337, 0.8934], ["H", "2i", 0.4373, 0.9889, 0.1494], ["H", "2i", 0.4848, 0.3257, 1.0086], ["H", "2i", 0.4826, 0.6832, 0.1891], ["O", "2i", 0.0609, 0.5715, 0.1723], ["O", "2i", 0.1252, 0.0419, 0.1969], ["O", "2i", 0.2476, 0.2281, 0.4624], ["O", "2i", 0.3166, 0.9028, 0.6558], ["O", "2i", 0.343, 0.6123, 0.6671]], "relaxed_in": "r²SCAN+rVV10", "starting_structure": "a measured one from the Crystallography Open Database"}, "ground_state": {"method": "r²SCAN+rVV10", "program": "our DFT code", "energy_above_hull_meV_per_atom": 225, "magnetic_order": "none"}, "notes_on_the_results": {"notes": ["The remaining notes are on the crystal's structure and ground state.", "Its volume ends 6% smaller than in the measured structure from which it began. The calculation leaves out thermal and zero-point expansion."]}, "run_times": {"this_property": ["Our DFT code, r²SCAN+rVV10 single point with Bader charges (42 atoms, 120 k-points): 32 s on 16 vCPUs (AMD EPYC)."]}}